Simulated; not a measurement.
{"material": "Sr(111) on LaScO₃(001) (orthorhombic perovskite structure)", "family": "metal films on oxides and halides", "design": {"metal": "Sr(111)", "substrate": "LaScO3(001)"}, "interface": "Sr(111) on LaScO₃(001) (orthorhombic perovskite structure)", "metal_structure": "fcc", "model": "A clean film on a clean face, at 0 K. It is strained to a common cell with at least six of its atoms to a layer, and never to a smaller one or a multiple of that, even where the two lattices match, so it usually meets the face at many different sites. The work of adhesion is the work to part them, or twice the metal's surface energy if that is less. The contact angle follows from it by the Young–Dupré equation.", "method": "r²SCAN+rVV10 with PAW at 450 eV, in the DFT code. The learned potential PET-MAD searched for the face's reconstruction and the film's placing, and DFT relaxed the lowest that it found, with the ceramic's lower half held and the film's outer layers rigid. There is no dipole correction. Each material's crystal and surface energy, and an insulator's band edges, were calculated once beforehand, and aren't among this design's timed runs.", "check_against_measurements": {"summary": "The work of adhesion was compared with published wetting, mostly read at second hand (Harding 1970, Ogino 1973, Li 1992, Gladkikh 2015, and others). Nearly all is of liquid drops, whose works were divided by 0.78, the median ratio of the liquids' measured tensions to the calculated surface energies. On 46 pairs, changes were 0.73 J/m² off, against 0.84 for predicting none, but changes of substrate alone were no better than predicting none, and Fe, Co and Ni on silica came out about 1 J/m² too low. So the least change is supported only for a change of metal. A single contact angle, fitted to all pairs, does better, at 0.60. Pairs that reacted in the laboratory were left out, though some are allowed here, such as Ti on MgO. The angle was not scored, and the height and the barrier are unchecked. Three pairs that were found later, on Y₂O₃ and BaTiO₃, were missed by 0.4 to 0.6 J/m², and leave those figures nearly as they are. Only 16 of the listed crystals were compared, so the rest are unchecked, as are films of Sb, Bi and compounds.", "properties": {"work of adhesion": {"bar": "missed, with an error in a change of 0.73 J/m² where at most 0.45 was allowed, and 73% of signs right where 80% were needed", "least_change_taken_as_resolved": "0.8 J/m²"}}, "failed": {"a work of adhesion's change between two substrates": "an error in a change of 0.68 J/m², against a bar of 0.45 and 0.60 for predicting no change"}}, "known_limit": "The work to part is the strained film's, while the metal's surface energy is the unstrained one. The contact angle, the cap on the work of adhesion and any interface energy therefore mix the two, and may be biased where the strain changes the film's area by over 5%, as it does in this cell. The size of that bias wasn't calculated.", "warnings": ["To fit the cell, the film is strained by over 7% in one direction, far more than a thick film would hold. The work to part is that strained film's, while the metal's surface energy, which sets the contact angle and caps the work of adhesion, is the unstrained one."], "caution": "Some of these results are doubtful; see the notes after them.", "work_of_adhesion_J_per_m2": 0.86, "work_to_part_J_per_m2": 0.86, "work_to_part_before_sides_relax_J_per_m2": 1.4, "work_to_part_by_PET_MAD_J_per_m2": 0.71, "given_back_as_sides_relax_J_per_m2": {"film": 0.15, "ceramic": 0.38}, "contact_angle_degrees": 0, "metal_surface_energy_J_per_m2": 0.43, "ceramic_surface_energy_mean_of_both_faces_J_per_m2": 1.52, "first_layer_above_highest_ceramic_atom_angstrom": 1.89, "first_layer_to_nearest_ceramic_atom": {"Sr–O": {"least_angstrom": 2.34, "mean_angstrom": 2.6, "film_atoms": 8, "film_atoms_near_the_least": 7, "near_means_within_angstrom": 0.35}, "Sr–La": {"least_angstrom": 3.66, "mean_angstrom": 3.88, "film_atoms": 8, "film_atoms_near_the_least": 7, "near_means_within_angstrom": 0.35}, "Sr–Sc": {"least_angstrom": 3.24, "mean_angstrom": 3.77, "film_atoms": 8, "film_atoms_near_the_least": 3, "near_means_within_angstrom": 0.35}}, "in_the_top_angstrom_of_a_cell_of_the_bare_face": "3 O, 2 La and 2 Sc", "area_angstrom2": 139.9, "film_principal_strains": [0.0865, 0.0099], "angle_as_laid_between_film_shortest_in_plane_bond_and_face_shortest_repeat_degrees": 0.0, "k_mesh": [3, 2, 1], "electron_barrier_with_HSE06_edges_eV": 1.39, "ceramic_HSE06_gap_on_its_mesh_eV": 5.86, "barrier_range_over_the_middle_atoms_eV": 0.62, "barrier_definition": "The bulk's HSE06 conduction edge, lined up on the electrostatic potential at the slab's middle atoms, less the slab's r²SCAN+rVV10 Fermi level. The range is the span of those atoms' line-ups. That span is between single sites of a thin, relaxed slab, and isn't the mean's error. In 173 test designs the innermost atoms alone moved the mean by at most about 0.25 eV.", "bulk_HSE06_and_r2SCAN_edges_seconds_on_16_CPUs": 309, "crystals": ["LaScO₃ is indexed in Pnma, with a = 5.776 Å, b = 8.071 Å, c = 5.665 Å, as DFT relaxed it. It started from the Crystallography Open Database's entry 1532823, which PET-MAD relaxed first."], "structure_relaxed_by_PET_MAD": {"cell_angstrom": [[0.0, 8.071, 0.0], [-17.327, 0.0, 0.0], [0.0, 0.0, 34.027]], "elements": ["O", "O", "O", "O", "O", "O", "O", "O", "O", "La", "La", "La", "Sc", "Sc", "Sc", "Sc", "Sc", "Sc", "La", "La", "La", "O", "O", "O", "O", "O", "O", "O", "O", "O", "O", "O", "O", "O", "O", "O", "O", "O", "O", "La", "La", "La", "Sc", "Sc", "Sc", "Sc", "Sc", "Sc", "La", "La", "La", "O", "O", "O", "O", "O", "O", "O", "O", "O", "O", "O", "O", "O", "O", "O", "O", "O", "O", "La", "La", "La", "Sc", "Sc", "Sc", "Sc", "Sc", "Sc", "La", "La", "La", "O", "O", "O", "O", "O", "O", "O", "O", "O", "O", "O", "O", "O", "O", "O", "O", "O", "O", "La", "La", "La", "Sc", "Sc", "Sc", "Sc", "Sc", "Sc", "La", "La", "La", "O", "O", "O", "O", "O", "O", "O", "O", "O", "Sr", "Sr", "Sr", "Sr", "Sr", "Sr", "Sr", "Sr", "Sr", "Sr", "Sr", "Sr", "Sr", "Sr", "Sr", "Sr", "Sr", "Sr", "Sr", "Sr", "Sr", "Sr", "Sr", "Sr", "Sr", "Sr", "Sr", "Sr", "Sr", "Sr", "Sr", "Sr"], "positions_angstrom": [[-7.838, 4.114, 5.5], [-2.062, 4.114, 5.5], [-13.614, 4.114, 5.5], [-7.838, 8.003, 5.502], [-2.063, 8.003, 5.502], [-13.614, 8.003, 5.502], [-5.505, 2.022, 5.806], [-17.057, 2.022, 5.806], [-11.281, 2.022, 5.806], [-8.854, 6.058, 6.321], [-3.078, 6.058, 6.321], [-14.63, 6.058, 6.321], [-11.798, 0.083, 6.372], [-6.022, 0.083, 6.372], [-0.246, 0.083, 6.372], [-11.798, 3.96, 6.371], [-6.022, 3.96, 6.371], [-0.246, 3.96, 6.371], [-8.867, 2.023, 6.149], [-3.091, 2.023, 6.149], [-14.643, 2.023, 6.149], [-11.402, 6.058, 6.53], [-5.626, 6.058, 6.53], [-17.178, 6.058, 6.53], [-9.921, 3.757, 7.514], [-4.145, 3.757, 7.514], [-15.696, 3.757, 7.514], [-9.921, 0.295, 7.516], [-4.145, 0.295, 7.516], [-15.697, 0.295, 7.516], [-6.886, 3.684, 8.126], [-1.11, 3.684, 8.126], [-12.662, 3.684, 8.126], [-6.885, 0.357, 8.128], [-1.109, 0.357, 8.128], [-12.661, 0.357, 8.128], [-8.427, 6.056, 8.607], [-2.651, 6.056, 8.607], [-14.203, 6.056, 8.607], [-11.298, 2.021, 9.157], [-5.522, 2.021, 9.157], [-17.074, 2.021, 9.157], [-8.675, 8.07, 9.166], [-2.899, 8.07, 9.166], [-14.451, 8.07, 9.166], [-8.675, 4.042, 9.165], [-2.899, 4.042, 9.165], [-14.451, 4.042, 9.165], [-5.967, 6.056, 9.18], [-0.192, 6.056, 9.18], [-11.743, 6.056, 9.18], [-8.848, 2.02, 9.693], [-3.073, 2.02, 9.693], [-14.624, 2.02, 9.693], [-10.372, 4.453, 10.339], [-4.596, 4.453, 10.339], [-16.147, 4.453, 10.339], [-10.372, 7.654, 10.339], [-4.596, 7.654, 10.339], [-16.147, 7.654, 10.339], [-7.51, 4.443, 10.898], [-1.712, 4.428, 10.93], [-13.295, 4.417, 10.925], [-7.514, 7.688, 10.897], [-1.705, 7.649, 10.906], [-13.284, 7.686, 10.913], [-5.947, 2.023, 11.519], [-0.274, 2.009, 11.759], [-11.767, 2.027, 11.54], [-8.871, 6.076, 11.941], [-3.146, 6.047, 11.959], [-14.577, 6.062, 12.015], [-11.551, 8.071, 12.013], [-5.8, 8.064, 12.0], [-0.01, 8.008, 12.008], [-11.556, 4.048, 11.994], [-5.796, 4.046, 11.983], [-0.003, 4.078, 12.037], [-8.412, 1.999, 12.016], [-2.755, 2.022, 12.024], [-14.197, 2.026, 12.024], [-11.34, 6.061, 12.548], [-5.597, 6.058, 12.511], [-16.942, 6.047, 12.549], [-9.836, 3.637, 13.135], [-4.077, 3.629, 13.168], [-15.634, 3.538, 13.33], [-9.843, 0.452, 13.198], [-4.094, 0.402, 13.173], [-15.641, 0.505, 13.281], [-6.937, 3.664, 13.727], [-1.07, 3.944, 13.87], [-12.698, 3.722, 13.782], [-6.997, 0.446, 13.695], [-1.11, 0.024, 13.842], [-12.742, 0.371, 13.713], [-8.349, 6.08, 14.402], [-3.139, 6.033, 14.384], [-14.236, 6.06, 14.539], [-11.337, 1.992, 14.801], [-5.536, 2.027, 14.73], [-0.071, 1.924, 14.659], [-8.704, 0.04, 14.864], [-2.998, -0.03, 14.904], [-14.472, 0.121, 14.881], [-8.734, 4.057, 14.717], [-2.909, 4.016, 14.902], [-14.494, 3.949, 14.926], [-5.716, 5.992, 14.807], [0.032, 6.065, 14.885], [-11.659, 5.974, 14.862], [-8.804, 2.074, 15.443], [-2.62, 1.985, 14.976], [-14.057, 2.038, 15.663], [-10.365, 4.303, 15.945], [-4.744, 4.088, 15.899], [-16.072, 4.433, 16.242], [-10.49, 7.746, 15.851], [-4.848, 7.971, 15.902], [-16.115, 7.738, 16.032], [-1.324, 7.752, 18.432], [-0.255, 3.774, 18.099], [-5.68, 8.024, 18.145], [-4.701, 4.008, 18.256], [-10.509, 7.245, 18.146], [-9.151, 2.939, 17.753], [-14.926, 6.293, 17.694], [-13.63, 2.2, 18.025], [-2.405, 2.017, 21.558], [0.05, 5.763, 21.692], [-6.617, 1.952, 21.604], [-4.22, 6.101, 21.684], [-10.955, 1.722, 21.529], [-8.475, 5.849, 21.464], [-15.452, 1.62, 21.54], [-12.979, 5.662, 21.435], [-2.214, 4.361, 25.025], [-0.048, 0.325, 25.025], [-6.546, 4.361, 25.025], [-4.38, 0.325, 25.025], [-10.877, 4.361, 25.025], [-8.712, 0.325, 25.025], [-15.209, 4.361, 25.025], [-13.043, 0.325, 25.025], [-2.214, 7.051, 28.527], [-0.048, 3.015, 28.527], [-6.546, 7.051, 28.527], [-4.38, 3.015, 28.527], [-10.877, 7.051, 28.527], [-8.712, 3.015, 28.527], [-15.209, 7.051, 28.527], [-13.043, 3.015, 28.527]]}, "structure_relaxed_by_DFT": {"cell_angstrom": [[0.0, 8.071, 0.0], [-17.327, 0.0, 0.0], [0.0, 0.0, 34.027]], "elements": ["O", "O", "O", "O", "O", "O", "O", "O", "O", "La", "La", "La", "Sc", "Sc", "Sc", "Sc", "Sc", "Sc", "La", "La", "La", "O", "O", "O", "O", "O", "O", "O", "O", "O", "O", "O", "O", "O", "O", "O", "O", "O", "O", "La", "La", "La", "Sc", "Sc", "Sc", "Sc", "Sc", "Sc", "La", "La", "La", "O", "O", "O", "O", "O", "O", "O", "O", "O", "O", "O", "O", "O", "O", "O", "O", "O", "O", "La", "La", "La", "Sc", "Sc", "Sc", "Sc", "Sc", "Sc", "La", "La", "La", "O", "O", "O", "O", "O", "O", "O", "O", "O", "O", "O", "O", "O", "O", "O", "O", "O", "O", "La", "La", "La", "Sc", "Sc", "Sc", "Sc", "Sc", "Sc", "La", "La", "La", "O", "O", "O", "O", "O", "O", "O", "O", "O", "Sr", "Sr", "Sr", "Sr", "Sr", "Sr", "Sr", "Sr", "Sr", "Sr", "Sr", "Sr", "Sr", "Sr", "Sr", "Sr", "Sr", "Sr", "Sr", "Sr", "Sr", "Sr", "Sr", "Sr", "Sr", "Sr", "Sr", "Sr", "Sr", "Sr", "Sr", "Sr"], "positions_angstrom": [[-7.838, 4.114, 5.5], [-2.062, 4.114, 5.5], [-13.614, 4.114, 5.5], [-7.838, 8.003, 5.502], [-2.063, 8.003, 5.502], [-13.614, 8.003, 5.502], [-5.505, 2.022, 5.806], [-17.057, 2.022, 5.806], [-11.281, 2.022, 5.806], [-8.854, 6.058, 6.321], [-3.078, 6.058, 6.321], [-14.63, 6.058, 6.321], [-11.798, 0.083, 6.372], [-6.022, 0.083, 6.372], [-0.246, 0.083, 6.372], [-11.798, 3.96, 6.371], [-6.022, 3.96, 6.371], [-0.246, 3.96, 6.371], [-8.867, 2.023, 6.149], [-3.091, 2.023, 6.149], [-14.643, 2.023, 6.149], [-11.402, 6.058, 6.53], [-5.626, 6.058, 6.53], [-17.178, 6.058, 6.53], [-9.921, 3.757, 7.514], [-4.145, 3.757, 7.514], [-15.696, 3.757, 7.514], [-9.921, 0.295, 7.516], [-4.145, 0.295, 7.516], [-15.697, 0.295, 7.516], [-6.886, 3.684, 8.126], [-1.11, 3.684, 8.126], [-12.662, 3.684, 8.126], [-6.885, 0.357, 8.128], [-1.109, 0.357, 8.128], [-12.661, 0.357, 8.128], [-8.427, 6.056, 8.607], [-2.651, 6.056, 8.607], [-14.203, 6.056, 8.607], [-11.298, 2.021, 9.157], [-5.522, 2.021, 9.157], [-17.074, 2.021, 9.157], [-8.675, 8.07, 9.166], [-2.899, 8.07, 9.166], [-14.451, 8.07, 9.166], [-8.675, 4.042, 9.165], [-2.899, 4.042, 9.165], [-14.451, 4.042, 9.165], [-5.967, 6.056, 9.18], [-0.192, 6.056, 9.18], [-11.743, 6.056, 9.18], [-8.848, 2.02, 9.693], [-3.073, 2.02, 9.693], [-14.624, 2.02, 9.693], [-10.372, 4.453, 10.339], [-4.596, 4.453, 10.339], [-16.147, 4.453, 10.339], [-10.372, 7.654, 10.339], [-4.596, 7.654, 10.339], [-16.147, 7.654, 10.339], [-7.496, 4.442, 10.851], [-1.692, 4.47, 10.862], [-13.273, 4.451, 10.881], [-7.503, 7.684, 10.857], [-1.699, 7.649, 10.862], [-13.26, 7.641, 10.865], [-5.919, 2.015, 11.501], [-0.206, 2.017, 11.515], [-11.732, 2.027, 11.483], [-8.867, 6.069, 11.953], [-3.143, 6.053, 11.971], [-14.668, 6.056, 11.979], [-11.56, 8.062, 12.023], [-5.784, 8.061, 12.01], [-0.02, 8.06, 12.007], [-11.561, 4.052, 12.014], [-5.776, 4.039, 11.988], [-0.029, 4.038, 12.03], [-8.388, 1.996, 12.041], [-2.678, 1.993, 12.148], [-14.173, 2.049, 12.066], [-11.342, 6.057, 12.573], [-5.674, 6.049, 12.498], [-17.104, 6.056, 12.554], [-9.797, 3.65, 13.087], [-3.993, 3.793, 13.039], [-15.603, 3.654, 13.193], [-9.809, 0.424, 13.141], [-4.016, 0.217, 13.067], [-15.588, 0.439, 13.14], [-6.93, 3.651, 13.706], [-1.119, 3.651, 13.794], [-12.722, 3.65, 13.758], [-6.97, 0.409, 13.699], [-1.142, 0.326, 13.776], [-12.747, 0.464, 13.673], [-8.398, 6.064, 14.345], [-2.738, 6.043, 14.369], [-14.195, 6.06, 14.399], [-11.307, 1.993, 14.841], [-5.619, 2.02, 14.883], [0.224, 1.898, 14.864], [-8.739, 0.034, 14.841], [-3.048, -0.01, 14.877], [-14.473, 0.044, 14.795], [-8.732, 4.036, 14.716], [-2.976, 3.998, 14.816], [-14.562, 4.042, 14.865], [-5.896, 6.004, 14.8], [-0.232, 6.066, 14.858], [-11.695, 5.943, 14.91], [-8.779, 2.053, 15.377], [-3.189, 1.992, 14.927], [-14.589, 2.046, 15.462], [-10.402, 4.236, 15.859], [-4.767, 4.208, 15.83], [-16.183, 4.481, 16.148], [-10.496, 7.78, 15.797], [-4.869, 7.865, 15.88], [-16.197, 7.715, 15.837], [-1.52, 7.904, 18.532], [-0.234, 3.835, 18.153], [-5.735, 7.902, 18.125], [-4.501, 3.943, 18.162], [-10.702, 7.43, 18.103], [-9.285, 3.183, 17.795], [-15.109, 6.421, 17.618], [-13.88, 2.246, 17.834], [-2.474, 2.086, 21.634], [0.019, 5.852, 21.666], [-6.734, 2.027, 21.464], [-4.247, 6.133, 21.648], [-11.064, 1.843, 21.481], [-8.57, 5.957, 21.386], [-15.513, 1.68, 21.465], [-13.077, 5.717, 21.292], [-2.292, 4.43, 24.967], [-0.126, 0.395, 24.967], [-6.624, 4.43, 24.967], [-4.458, 0.395, 24.967], [-10.956, 4.43, 24.967], [-8.79, 0.395, 24.967], [-15.288, 4.43, 24.967], [-13.122, 0.395, 24.967], [-2.292, 7.121, 28.469], [-0.126, 3.085, 28.469], [-6.624, 7.121, 28.469], [-4.458, 3.085, 28.469], [-10.956, 7.121, 28.469], [-8.79, 3.085, 28.469], [-15.288, 7.121, 28.469], [-13.122, 3.085, 28.469]]}, "notes_on_the_results": {"warnings": ["The first layer's atoms have moved sideways against one another by 0.8 Å in rms, so that layer has turned or rearranged under the rest of the film, and the results are for that structure. In PET-MAD this placing takes 0.71 J/m² to part, against a median of 0.68 for all 16.", "The ceramic's top, from which the height is taken, is at its highest O, and 0.46 Å above the bare face's. Of the atoms in its outer 1 Å, 6 of 9 O have risen by 0.11 to 0.46 Å, 1 of 9 O has sunk by 0.46 Å, 3 of 6 La have sunk by 0.14 to 0.18 Å and 1 of 6 Sc has sunk by 0.11 Å. The rest have kept their heights within 0.1 Å."]}, "run_times": ["search of a film's placings with PET-MAD (152 atoms): 205 s on 16 vCPUs (AMD EPYC).", "r²SCAN+rVV10 relaxation of a slab, 5 runs (32 to 152 atoms): 59 to 4,600 s each on 16 vCPUs (AMD EPYC, Intel Xeon).", "r²SCAN+rVV10 levels of a slab (152 atoms): 167 s on 16 vCPUs (AMD EPYC)."]}